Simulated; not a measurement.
{"property": "binding energies and charge levels of a defect pair", "host": "wurtzite GaN", "formula": "GaN", "space_group": "P6_3mc", "defect": "As on a site of N next to a vacancy of N", "symbol": "As_N–v_N", "method": "The defects' values and the gaps are calculated by DFT, and not measured. The main ones are the hybrid HSE06's, with r²SCAN's beside them where those were obtained. The program is the DFT code, a plane-wave PAW code, at 420 eV, with one mean-value k-point in each supercell. In every functional the cell is held at r²SCAN's lattice, and the host's sites and the distances between them are r²SCAN's. At each charge r²SCAN relaxed many starts in the small cell (sites, bonds made or broken, spins and random moves), and the best of those in the main cell. HSE06 then relaxed the best few at the charges that might be stable, with further starts where a carrier might settle on one atom. Charged cells have Kumagai and Oba's correction (Phys. Rev. B 89, 195205), by our own code, with the static permittivity. Band edges are the perfect crystal's in the same functional, a hybrid's from a coarse mesh plus r²SCAN's change to a fine one, and they aren't shifted to the measured gap. As a check of the size, r²SCAN's lowest structures were relaxed again in the large cell. There is no spin–orbit coupling, dispersion term or vibrational energy. Each run's spin is collinear and fixed. Open shells with no net spin were tried only on dangling bonds in a covalent crystal, or where some moments had turned over by themselves. Holes on separate anions were mostly tried only with parallel spins, so their net spin is undecided.", "known_error": "Against 60 measured levels of pairs, most of them in Si and none a deep one in an oxide, this method's HSE06 missed by 0.09 eV on average and by at most 0.42, so close levels or spins may be in the wrong order, and 14 of the 60 came out metastable or at or beyond a band's edge. Against 18 measured binding energies HSE06 missed by 0.21 eV on average and by at most 0.74, nearly always binding too strongly. Other functionals' values weren't checked against measurements. Levels in wide-gap oxides and nitrides are probably less sure, since they move with the share of exact exchange. The large cell moved about 95% of r²SCAN's levels and bindings by 0.09 eV or less, though it tends to move a layered host's further. Searching 61 defects again, with three times the random moves, found a lower state in HSE06 for 5 of them, by 0.2 to 0.5 eV, and at 7 of 183 stable charges.", "definitions": "The two parts are nearest neighbours of their kinds of site, and an interstitial lies beside its partner or on an atom beside it. A binding energy is the separate parts' energy less the pair's, so it's positive where they attract. At a fixed charge the parts share it in the cheapest way that their counted states allow, which may leave a hole (h⁺) or an electron (e⁻) to the crystal. At a given Fermi level each has its own stable charge, and electrons come and go at that level. A neutral defect is the lowest of its neutral state and its charged ones with their carriers given to the crystal, at the band's edge or self-trapped. Each charge has the lowest sites, shape and spin that were found for it, so a level may join states on unlike sites. Levels are thermodynamic. Stable charges, structures and unlabelled values are HSE06's. A level at or just beyond an edge is of a localised state, and may lie inside the real gap, above all where HSE06's is too narrow. Another functional's values are for the same charges, from its own valence band, and may lie outside its own gap. They're left out where no such state was obtained in it, or its lowest isn't counted. A state isn't counted if a carrier has over 30% of its weight spread on the far half of the atoms, so shallow, hydrogen-like levels are missing, and such a donor or acceptor shows as charged across the gap. Nor is one in which the host breaks down at an extreme charge, by joining its anions with more holes than the parts bring or by further atoms leaving their sites, though most that have a milder charge's shape do count, as do most pairs with v_O at +2. Such states weren't searched in full. A state's energy is its cell's less the perfect cell's, with its electrons exchanged at the valence band's top and no reservoir for its atoms. Its nearest atoms are in Å from its middle. An atom's moment is the spin in its share of the cell, which can be a neighbour's dangling bond's. A small v is a vacancy.", "notes_with_values_in_HSE06_unless_they_name_another_method": [], "band_gap_eV": {"HSE06": 3.2, "r2SCAN": 2.35}, "binding_energies": {"at_fixed_charge": [{"reaction": "As_N(0) + v_N(+3) → As_N–v_N(+3)", "binding_eV": {"HSE06": 0.46, "r2SCAN": 0.48, "r2SCAN_in_the_large_cell": 0.51}}, {"reaction": "As_N(0) + v_N(+1) → As_N–v_N(+1)", "binding_eV": {"HSE06": 0.39, "r2SCAN": 0.39, "r2SCAN_in_the_large_cell": 0.38}}, {"reaction": "As_N(0) + v_N(0) → As_N–v_N(0)", "binding_eV": {"HSE06": 0.82, "r2SCAN": 0.8, "r2SCAN_in_the_large_cell": 0.79}}, {"reaction": "As_N(0) + v_N(-1) → As_N–v_N(-1)", "binding_eV": {"HSE06": 1.23, "r2SCAN": 1.18, "r2SCAN_in_the_large_cell": 1.18}}], "by_fermi_level_in_HSE06": [{"fermi_level": "the valence band's top", "reaction": "As_N(+1) + v_N(+3) + e⁻ → As_N–v_N(+3)", "binding_eV": {"HSE06": 0.06}}, {"fermi_level": "mid-gap", "reaction": "As_N(0) + v_N(+1) → As_N–v_N(+1)", "binding_eV": {"HSE06": 0.39}}, {"fermi_level": "the conduction band's bottom", "reaction": "As_N(0) + v_N(0) + e⁻ → As_N–v_N(-1)", "binding_eV": {"HSE06": 1.23}}], "between_neutral_defects_in_HSE06": {"binding_eV": {"HSE06": 0.82}, "with_their_carriers_in_the_crystal": []}, "further_apart_in_r2SCAN": {"charge": 3, "about": "Some pairings beyond nearest neighbours, on the nearest pair's kinds of site, each relaxed once at its spin, with no search. A negative energy means that it's bound more strongly.", "pairings": [{"sites_apart_Å": 4.5, "energy_above_the_nearest_pair_eV": {"r2SCAN": 0.53}}]}}, "stable_charges_in_HSE06": [3, 1, 0, -1], "charge_transition_levels": [{"transition": "(+3/+1)", "above_valence_band_eV": {"HSE06": 0.46, "r2SCAN": -0.09, "r2SCAN_in_the_large_cell": -0.06}, "below_conduction_band_in_HSE06_eV": 2.73}, {"transition": "(+1/0)", "above_valence_band_eV": {"HSE06": 2.65, "r2SCAN": 2.01, "r2SCAN_in_the_large_cell": 2.01}, "below_conduction_band_in_HSE06_eV": 0.54}, {"transition": "(0/-1)", "above_valence_band_eV": {"HSE06": 2.78, "r2SCAN": 2.23, "r2SCAN_in_the_large_cell": 2.22}, "below_conduction_band_in_HSE06_eV": 0.41}], "levels_of_metastable_charges_between": [{"transition": "(+3/+2)", "above_valence_band_eV": {"HSE06": 0.5, "r2SCAN": -0.1, "r2SCAN_in_the_large_cell": -0.04}, "below_conduction_band_in_HSE06_eV": 2.69}, {"transition": "(+2/+1)", "above_valence_band_eV": {"HSE06": 0.43, "r2SCAN": -0.08, "r2SCAN_in_the_large_cell": -0.08}, "below_conduction_band_in_HSE06_eV": 2.77}], "parts_alone": {"As_N": {"stable_charges_in_HSE06": [1, 0], "charge_transition_levels": [{"transition": "(+1/0)", "above_valence_band_eV": {"HSE06": 0.4, "r2SCAN": 0.06, "r2SCAN_in_the_large_cell": 0.05}, "below_conduction_band_in_HSE06_eV": 2.79}]}, "v_N": {"stable_charges_in_HSE06": [3, 1, 0], "charge_transition_levels": [{"transition": "(+3/+1)", "above_valence_band_eV": {"HSE06": 0.43, "r2SCAN": -0.14, "r2SCAN_in_the_large_cell": -0.13}, "below_conduction_band_in_HSE06_eV": 2.77}, {"transition": "(+1/0)", "above_valence_band_eV": {"HSE06": 3.09, "r2SCAN": 2.42, "r2SCAN_in_the_large_cell": 2.42}, "below_conduction_band_in_HSE06_eV": 0.11}], "levels_of_metastable_charges_between": [{"transition": "(+3/+2)", "above_valence_band_eV": {"HSE06": 0.47, "r2SCAN": -0.13, "r2SCAN_in_the_large_cell": -0.11}, "below_conduction_band_in_HSE06_eV": 2.73}, {"transition": "(+2/+1)", "above_valence_band_eV": {"HSE06": 0.38, "r2SCAN": -0.15, "r2SCAN_in_the_large_cell": -0.14}, "below_conduction_band_in_HSE06_eV": 2.81}], "levels_at_or_just_beyond_an_edge_in_HSE06": [{"transition": "(0/-1)", "above_valence_band_eV": {"HSE06": 3.19, "r2SCAN": 2.61, "r2SCAN_in_the_large_cell": 2.61}, "below_conduction_band_in_HSE06_eV": 0.01}]}}, "states": [{"method": "HSE06", "charge": 5, "stable_for_fermi_levels_eV": null, "net_spin_μB": 0, "structure": "One As lies between the sites, with 1 N at 2.02 Å and 4 Ga at 2.23 to 2.72 Å. A 4-fold site of N is empty, 1.70 Å from the As. A 4-fold site of N is empty, 1.65 Å from the As. The two empty sites are 3.18 Å apart. Of the host's other atoms, these have drawn apart: Ga–N from 1.95 to 2.76 Å.", "energy_eV": {"HSE06": -4085.676}, "of_which_Kumagai_Oba_correction_eV": 4.021}, {"method": "HSE06", "charge": 4, "stable_for_fermi_levels_eV": null, "net_spin_μB": 1, "structure": "One As lies 0.32 Å from a 4-fold site of N, with 4 Ga at 2.27 to 2.44 Å. A 4-fold site of N is empty, 2.86 Å from the As. Its largest moments, in μB, are 0.46 on As.", "energy_eV": {"HSE06": -4085.971}, "of_which_Kumagai_Oba_correction_eV": 2.709}, {"method": "HSE06", "charge": 3, "stable_for_fermi_levels_eV": [0.0, 0.46], "net_spin_μB": 0, "structure": "One As lies on a 4-fold site of N, with 4 Ga at 2.24 to 2.33 Å. A 4-fold site of N is empty, 2.95 Å from the As.", "energy_eV": {"HSE06": -4086.533}, "of_which_Kumagai_Oba_correction_eV": 1.612, "nearest_atoms": ["As -0.73 -0.42 1.21", "Ga -1.21 -0.69 -0.96", "Ga 1.06 0.60 2.15", "Ga -0.85 -2.58 2.07", "Ga -2.66 0.55 2.07", "Ga 0.74 2.63 -0.41", "Ga 2.66 -0.68 -0.41", "Ga 0.72 0.42 -3.67"], "next_state_found": {"method": "HSE06", "higher_by_eV": {"HSE06": 0.14}, "net_spin_μB": 0, "structure": "One As lies on a 4-fold site of N, with 4 Ga at 2.22 to 2.39 Å. A 4-fold site of N is empty, 2.99 Å from the As."}}, {"method": "HSE06", "charge": 2, "stable_for_fermi_levels_eV": null, "net_spin_μB": 1, "structure": "One As lies on a 4-fold site of N, with 4 Ga at 2.26 to 2.34 Å. A 4-fold site of N is empty, 3.02 Å from the As. Its largest moments, in μB, are 0.20 on Ga, 0.19 on Ga and 0.10 on As.", "energy_eV": {"HSE06": -4086.03}, "of_which_Kumagai_Oba_correction_eV": 0.743}, {"method": "HSE06", "charge": 1, "stable_for_fermi_levels_eV": [0.46, 2.65], "net_spin_μB": 0, "structure": "One As lies on a 4-fold site of N, with 4 Ga at 2.26 to 2.29 Å. A 4-fold site of N is empty, 3.05 Å from the As.", "energy_eV": {"HSE06": -4085.603}, "of_which_Kumagai_Oba_correction_eV": 0.221, "nearest_atoms": ["As -1.52 0.01 -0.01", "Ga 0.37 1.02 0.74", "Ga 3.09 0.93 0.66", "Ga 1.51 -1.99 0.72", "Ga 1.51 0.02 -2.15", "Ga -1.67 -2.12 0.76", "Ga -1.67 -0.01 -2.28", "Ga -3.43 1.04 0.74"]}, {"method": "HSE06", "charge": 0, "stable_for_fermi_levels_eV": [2.65, 2.78], "net_spin_μB": 1, "structure": "One As lies on a 4-fold site of N, with 4 Ga at 2.26 to 2.31 Å. A 4-fold site of N is empty, 2.98 Å from the As. Of the host's other atoms, these have drawn together: Ga–Ga from 3.18 to 2.61 Å. Its largest moments, in μB, are 0.17 on Ga, 0.17 on Ga, 0.14 on Ga and 0.10 on Ga.", "energy_eV": {"HSE06": -4082.949}, "of_which_Kumagai_Oba_correction_eV": 0, "nearest_atoms": ["As 0.00 0.88 1.20", "Ga 0.00 0.86 -1.11", "Ga -1.48 -1.86 -0.51", "Ga 1.48 -1.87 -0.51", "Ga 0.00 -0.77 -3.14", "Ga 0.00 -1.17 2.16", "Ga 1.80 1.98 2.09", "Ga -1.80 1.98 2.09"], "next_state_found": {"method": "HSE06", "higher_by_eV": {"HSE06": 0.18}, "net_spin_μB": 1, "structure": "One As lies on a 4-fold site of N, with 4 Ga at 2.27 to 2.31 Å. A 4-fold site of N is empty, 3.00 Å from the As. Its largest moments, in μB, are 0.32 on Ga and 0.15 on Ga."}}, {"method": "HSE06", "charge": -1, "stable_for_fermi_levels_eV": [2.78, 3.2], "net_spin_μB": 0, "structure": "One As lies on a 4-fold site of N, with 4 Ga at 2.27 to 2.34 Å. A 4-fold site of N is empty, 2.92 Å from the As. Of the host's other atoms, these have drawn together: Ga–Ga from 3.18 to 2.48 Å and Ga–Ga from 3.18 to 2.65 Å.", "energy_eV": {"HSE06": -4080.166}, "of_which_Kumagai_Oba_correction_eV": 0.091, "nearest_atoms": ["As 0.00 0.87 1.17", "Ga 0.00 0.86 -1.16", "Ga -1.32 -1.88 -0.45", "Ga 1.33 -1.88 -0.45", "Ga 0.00 -0.68 -3.10", "Ga 0.00 -1.17 2.19", "Ga 1.78 1.98 2.10", "Ga -1.78 1.98 2.11"], "next_state_found": {"method": "HSE06", "higher_by_eV": {"HSE06": 0.04}, "net_spin_μB": 0, "structure": "One As lies on a 4-fold site of N, with 4 Ga at 2.28 to 2.34 Å. A 4-fold site of N is empty, 2.93 Å from the As. Of the host's other atoms, these have drawn together: Ga–Ga from 3.18 to 2.48 Å."}}], "search": {"charges_tried": [-3, -2, -1, 0, 1, 2, 3, 4, 5], "r2SCAN_relaxations_in_the_small_cell": 465, "r2SCAN_relaxations_in_the_main_cell": 59, "HSE06_relaxations": 23}, "host_crystal": {"lattice": "relaxed in r²SCAN", "primitive_cell_Å": ["3.1830 0.0000 0.0000", "-1.5915 2.7566 0.0000", "0.0000 0.0000 5.1833"], "atoms_Å": ["Ga 0.0000 1.8377 0.0001", "Ga 1.5915 0.9189 2.5917", "N 0.0000 1.8377 1.9530", "N 1.5915 0.9189 4.5447"], "static_permittivity_in_r2SCAN_xx_yy_zz": [9.6, 9.6, 10.6], "supercells": {"small": {"atoms": 72, "nearest_image_Å": 9.9}, "main": {"atoms": 156, "nearest_image_Å": 12.6, "matrix": [[3, -1, 1], [-2, -3, 2], [1, -2, -2]], "k_point": [0.23, 0.27, 0.25]}, "large": {"atoms": 312, "nearest_image_Å": 16.4}}}, "run_times": ["search of many r²SCAN relaxations, four at a time, in the small cell, 13 runs (71 to 72 atoms): 631 to 1,412 s each on 16 vCPUs (AMD EPYC).", "r²SCAN relaxation, in the main cell, 64 runs: 49 to 267 s each on 8 vCPUs (AMD EPYC, Intel Xeon).", "HSE06 band edges, in the primitive cell (4 atoms): 11 s on 32 vCPUs (AMD EPYC).", "r²SCAN band edges, in the primitive cell, 2 runs (4 atoms): 6 to 9 s each on 32 vCPUs (AMD EPYC).", "HSE06 relaxation, in the main cell, 24 runs: 6 to 15 s each on one H100.", "r²SCAN relaxation, in the large cell: 58 s on 32 vCPUs (AMD EPYC).", "r²SCAN relaxation, in the large cell, 5 runs: 6 to 9 s each on one H100."]}